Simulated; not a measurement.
{"formula": "Sc4IrPt5", "space_group": "C2/m", "property": "Mössbauer parameters", "of": {"nucleus": "193Ir"}, "method": {"name": "r²SCAN", "program": "dft", "known_error": "These runs use's own PAW data, which differ from the ground state's."}, "notes": ["Spin–orbit coupling is left out, which can move the gradients at and beside Ir and Pt. In our tests it moved some heavy elements' by next to nothing, and Bi's in Bi₂Se₃ by over half."], "structure": {"cell": {"a": 13.197, "b": 4.708, "c": 5.574, "beta": 102.75}, "sites": [["Sc", "4i", 0.1888, 0, 0.3141], ["Sc", "4i", 0.4094, 0, 0.1644], ["Ir", "2a", 0, 0, 0], ["Pt", "2c", 0, 0, 0.5], ["Pt", "4i", 0.2028, 0, 0.8346], ["Pt", "4i", 0.3876, 0, 0.6465]], "relaxed_in": "r²SCAN", "starting_structure": "a calculated one from the Alexandria database"}, "values": {"sites": {"Ir": {"isomer_shift_mm_per_s": 0.58, "quadrupole_splitting_mm_per_s": -4.12, "Vzz_1e21_V_per_m2": -26.6, "asymmetry": 0.14, "Vzz_axis": "at 78° to its shortest bond (to Sc)"}}}, "ground_state": {"method": "r²SCAN", "program": "dft", "energy_above_hull_meV_per_atom": 80, "magnetic_order": "none"}, "notes_on_the_results": {"notes": ["The parameters are for atoms at rest. Velocities are for the γ ray of 73 keV. The splitting has the sign of eQVzz, for the ground level's tabulated quadrupole moment Q of +751 mb (Stone, IAEA, INDC(NDS)-0833, 2021).", "By Löwdin's projections in the DFT code, Ir's d orbitals hold 8.17 electrons, and dxy + dx²−y² − (dxz + dyz)/2 − dz² is +0.06, with z along the axis of Vzz. These counts move charge from anions to cations, so they compare only between sites with like neighbours, and to about 0.03 electron. A positive imbalance makes Vzz more positive, but uneven p orbitals, which aren't counted, often outweigh it.", "The isomer shift is against Ir metal, from the density at the nucleus by a straight line that is fitted to the measured shifts of 7 sites. So few sites make the known error itself unsure, and five of them are complex ions, which we calculated in salts of our own choice."]}, "run_times": {"this_property": ["r²SCAN single point with electric field gradients (10 atoms, 2,700 k-points): 1.9 min on 16 vCPUs (Intel Xeon).", "r²SCAN single point with electric field gradients on a coarser k-mesh as a check (10 atoms, 1,296 k-points): 69 s on 16 vCPUs (Intel Xeon).", "r²SCAN single point (10 atoms, 576 k-points): 20 s on 16 vCPUs (AMD EPYC).", "Together these used 54 vCPU-minutes."]}}